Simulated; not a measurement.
{"material": "amorphous Ti₄₉Ta₃₁Al₂₀ oxide", "family": "optical oxide films and glasses", "design": {"base": "Ti", "second": "Al", "second_percent": 20, "third": "Ta", "third_percent": 31, "fourth": null, "fourth_percent": 0}, "nominal_atomic_percent": {"Al": 6.55, "O": 67.27, "Ta": 10.15, "Ti": 16.04}, "method": "One cell of this glass, which learned potentials quenched from the melt and DFT then relaxed. One cell's values scatter about the glass's. Springs kept the hot anions from pairing. So fast a quench leaves more disorder than a real glass has, and the composition may really crystallise or unmix. VASP then calculated the cells in r²SCAN+rVV10 at one k-point, without spin. A cell counts as relaxed if no force is over 0.15 eV/Å. A learned potential proposes how the ions follow a strain or a field, and directions in which it slides are pinned. That can leave one cell's modulus a fifth too high. The moduli are Voigt's averages, an upper bound. Neighbours are counted within 1.32 times the cation's usual distance to its three nearest anions, and their means are over the cations. The mean bond length averages each kind of bond's median. The formation energy is from the elements' crystals and molecules, whose runs had their own cutoff and k-meshes, with no correction. The electrons' responses are plain r²SCAN's. The spectrum is of independent electrons on a finer mesh, with the empty bands raised by HSE06's shift. Tauc's line is fitted where α is 30,000 to 200,000 per cm, and no gap is given where it ends well below the cells' lowest transitions. The index is at 633 nm, from ε∞ in a finite field, with that spectrum's dispersion.", "check_against_measurements": {"summary": "Against measurements on dense films and bulk glasses of oxides and oxynitrides, this method's mean error, and its root-mean-square error in a change, were: density 1% low and 5% (45 cases); Young's modulus 18% low and 21% (29 cases); index 1% high and 3% (34 cases); dielectric constant κ 3% low and 37% (76 cases); Tauc gap 13% low and 23% (31 cases, and 1 with no value). Over amorphous materials of all sorts, they were 1% high and 2% for 50 bond lengths, and 1% high and 13% for 53 coordination numbers. No formation energy or thermal conductivity was compared.", "properties": {"density": {"bar": "met", "least_change_taken_as_resolved": "12%"}, "Young's modulus": {"bar": "missed, with an error in a change of 21% (23% among films), against a bar of 11% and 64% for predicting no change", "least_change_taken_as_resolved": "26%"}, "refractive index": {"bar": "missed, with an error in a change of 4.1% among films, against a bar of 3.5% and 19% for predicting no change", "least_change_taken_as_resolved": "7%"}, "dielectric constant κ": {"bar": "missed, with an error in a change of 37% (45% among films), against a bar of 15% and 90% for predicting no change", "least_change_taken_as_resolved": "57%"}, "Tauc gap": {"bar": "missed, with an error in a change of 23%, against a bar of 9% and 39% for predicting no change", "least_change_taken_as_resolved": "26%"}, "mean bond length": {"bar": "missed, with an error in a change of 2.7% among films, against a bar of 2% and 22% for predicting no change", "least_change_taken_as_resolved": "4%"}, "mean coordination number": {"bar": "missed, with an error in a change of 13% (15% among films), against a bar of 10% and 69% for predicting no change", "least_change_taken_as_resolved": "17%"}}}, "atoms_in_the_cell": {"Al": 6, "O": 66, "Ta": 10, "Ti": 16}, "density_g_per_cm3": 5.194, "youngs_modulus_gpa": 98.929, "mean_coordination": 5.312, "mean_bond_length_angstrom": 1.921, "formation_energy_ev_per_atom": -3.167, "bulk_modulus_gpa": 74.389, "shear_modulus_gpa": 38.694, "failures": [], "structure_from_the_learned_potential": {"cubic_cell_side_angstrom": 10.703, "positions_angstrom": {"Al": [[4.16, 0.033, 3.041], [6.837, 8.254, 10.435], [4.721, 3.471, 6.663], [6.537, 9.211, 2.644], [5.43, 2.661, 4.088], [4.343, 0.569, 6.668]], "O": [[4.307, 6.797, 4.586], [9.411, 3.503, 5.715], [5.045, 9.333, 3.553], [2.097, 4.983, 1.444], [4.269, 3.978, 3.83], [5.152, 1.46, 2.877], [8.113, 6.347, 6.7], [6.76, 8.842, 5.704], [5.232, 3.04, 8.272], [0.817, 1.595, 9.813], [6.246, 9.452, 0.895], [2.216, 7.152, 2.89], [7.755, 4.821, 1.704], [2.643, 7.006, 9.82], [10.325, 3.665, 0.724], [0.041, 10.689, 5.412], [2.964, 9.945, 9.678], [0.897, 7.919, 1.055], [2.753, 6.29, 7.505], [1.014, 2.328, 4.932], [2.715, 0.307, 3.901], [7.057, 4.239, 10.093], [1.367, 8.388, 4.823], [3.916, 0.218, 1.278], [3.292, 2.667, 0.141], [1.071, 9.646, 7.569], [9.626, 8.318, 4.537], [8.121, 0.812, 5.87], [5.088, 7.405, 7.064], [7.252, 7.749, 3.311], [0.519, 4.568, 7.207], [5.274, 8.321, 9.544], [9.35, 5.209, 8.85], [1.821, 5.114, 4.444], [8.96, 0.791, 0.792], [7.629, 10.463, 3.134], [3.935, 9.701, 5.983], [7.655, 3.396, 7.371], [9.182, 8.587, 1.694], [9.754, 1.372, 3.494], [8.116, 5.811, 4.276], [0.103, 7.267, 9.322], [0.384, 10.038, 2.722], [10.248, 6.419, 2.953], [4.378, 5.93, 1.753], [3.021, 3.754, 6.549], [4.876, 1.957, 5.672], [10.538, 9.941, 9.944], [8.946, 2.728, 9.452], [8.328, 8.119, 9.522], [5.811, 4.669, 6.033], [1.459, 4.567, 9.585], [6.008, 1.575, 10.364], [2.955, 1.063, 7.64], [7.079, 3.175, 4.283], [8.273, 0.272, 8.687], [3.658, 8.288, 1.151], [10.306, 1.797, 7.393], [1.452, 2.142, 2.023], [9.388, 6.285, 0.543], [8.933, 8.802, 6.959], [4.992, 5.562, 9.692], [5.502, 3.554, 1.496], [0.062, 7.085, 6.98], [6.845, 6.894, 0.847], [5.829, 0.091, 7.512]], "Ta": [[5.863, 5.195, 0.722], [9.547, 3.542, 7.696], [1.563, 3.476, 0.43], [1.093, 1.076, 3.456], [8.446, 6.51, 2.325], [3.433, 5.594, 3.517], [0.505, 8.047, 3.122], [1.737, 0.224, 8.734], [4.231, 6.875, 8.612], [7.562, 10.279, 7.087]], "Ti": [[6.756, 2.73, 9.051], [4.915, 8.38, 5.418], [8.104, 7.546, 5.194], [7.497, 4.381, 5.483], [0.213, 8.915, 6.092], [9.797, 1.557, 5.497], [9.635, 0.932, 9.865], [9.171, 10.638, 2.383], [9.216, 7.104, 7.984], [10.058, 8.277, 10.626], [4.791, 1.958, 0.921], [4.327, 9.504, 0.169], [2.441, 6.876, 0.96], [1.218, 6.002, 8.408], [8.965, 4.568, 0.013], [1.513, 3.941, 5.749]]}}, "structure_relaxed_by_dft": {"cubic_cell_side_angstrom": 10.664, "positions_angstrom": {"Al": [[4.124, 0.028, 3.04], [6.792, 8.234, 10.396], [4.718, 3.454, 6.661], [6.496, 9.172, 2.646], [5.421, 2.643, 4.065], [4.298, 0.563, 6.637]], "O": [[4.321, 6.751, 4.548], [9.381, 3.489, 5.707], [5.003, 9.287, 3.546], [2.091, 4.957, 1.405], [4.244, 3.932, 3.805], [5.157, 1.42, 2.876], [8.074, 6.344, 6.676], [6.732, 8.847, 5.678], [5.212, 2.971, 8.261], [0.824, 1.631, 9.852], [6.225, 9.423, 0.904], [2.225, 7.13, 2.849], [7.736, 4.798, 1.683], [2.623, 6.954, 9.752], [10.29, 3.675, 0.77], [0.022, 10.637, 5.374], [2.937, 9.934, 9.612], [0.904, 7.919, 1.039], [2.747, 6.309, 7.428], [1.01, 2.323, 4.931], [2.711, 0.318, 3.942], [7.037, 4.154, 10.044], [1.368, 8.353, 4.79], [3.853, 0.214, 1.287], [3.308, 2.67, 0.114], [1.063, 9.609, 7.539], [9.582, 8.274, 4.518], [8.081, 0.833, 5.883], [5.121, 7.343, 7.005], [7.185, 7.692, 3.298], [0.518, 4.574, 7.155], [5.257, 8.322, 9.479], [9.298, 5.208, 8.81], [1.797, 5.102, 4.393], [8.876, 0.798, 0.832], [7.599, 10.389, 3.197], [3.885, 9.638, 5.99], [7.652, 3.361, 7.373], [9.154, 8.536, 1.729], [9.716, 1.399, 3.501], [8.106, 5.784, 4.259], [0.102, 7.265, 9.28], [0.369, 10.018, 2.717], [10.237, 6.37, 2.924], [4.356, 5.887, 1.715], [3.03, 3.771, 6.535], [4.859, 1.947, 5.652], [10.492, 9.939, 9.901], [8.978, 2.747, 9.449], [8.279, 8.116, 9.48], [5.818, 4.638, 6.028], [1.419, 4.531, 9.514], [5.989, 1.521, 10.358], [2.909, 1.09, 7.588], [7.075, 3.154, 4.247], [8.19, 0.361, 8.688], [3.667, 8.242, 1.099], [10.335, 1.786, 7.389], [1.48, 2.139, 2.015], [9.35, 6.295, 0.522], [8.906, 8.8, 6.951], [4.996, 5.537, 9.612], [5.515, 3.528, 1.516], [0.051, 7.066, 6.946], [6.813, 6.858, 0.818], [5.777, 0.093, 7.502]], "Ta": [[5.856, 5.15, 0.68], [9.548, 3.541, 7.691], [1.549, 3.418, 0.384], [1.101, 1.082, 3.453], [8.423, 6.488, 2.318], [3.426, 5.557, 3.479], [0.496, 8.014, 3.09], [1.69, 0.264, 8.694], [4.232, 6.871, 8.553], [7.516, 10.248, 7.083]], "Ti": [[6.743, 2.631, 9.003], [4.882, 8.346, 5.388], [8.052, 7.524, 5.169], [7.494, 4.347, 5.456], [0.222, 8.866, 6.072], [9.77, 1.55, 5.498], [9.573, 0.93, 9.882], [9.124, 10.627, 2.431], [9.162, 7.098, 7.966], [10.028, 8.238, 10.609], [4.781, 1.945, 0.938], [4.297, 9.502, 0.148], [2.444, 6.816, 0.943], [1.235, 6.008, 8.363], [8.935, 4.54, 0.016], [1.527, 3.944, 5.715]]}}, "run_times": ["melt and quench on the learned potential PET-MAD-S 1.6 (with VASP's single points, to correct its pressure), 6 runs (98 to 104 atoms): 7,058 to 13,360 s each on 4 vCPUs (AMD EPYC).", "r²SCAN+rVV10 relaxation in VASP, 6 runs (98 to 104 atoms): 454 to 2,399 s each on 16 vCPUs (AMD EPYC, Intel Xeon).", "r²SCAN response to a field in VASP, 4 runs (98 to 103 atoms): 960 to 2,029 s each on 16 vCPUs (AMD EPYC, Intel Xeon).", "r²SCAN+rVV10 force constants in VASP, 4 runs (98 to 103 atoms): 533 to 917 s each on 16 vCPUs (AMD EPYC, Intel Xeon).", "r²SCAN+rVV10 elastic constants in VASP, 6 runs (98 to 104 atoms): 897 to 1,613 s each on 16 vCPUs (AMD EPYC, Intel Xeon).", "HSE06 levels in VASP, 4 runs (98 to 103 atoms): 204 to 337 s each on 16 vCPUs (AMD EPYC, Intel Xeon).", "r²SCAN optical spectrum in VASP, 4 runs (98 to 103 atoms): 552 to 1,189 s each on 16 vCPUs (AMD EPYC, Intel Xeon)."]}